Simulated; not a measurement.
{"subject": "A step of wet etching: the Si–O bond of Si(OSiH₃)(OH)₂–OSiH₃, attacked in water by water, with no further water molecules", "context": "The cluster is a free molecule that stands for one site of SiO₂, with no lattice to hold it. The etchant is met in rinses and every aqueous bath. Clusters and etchants are crossed systematically, so this needn't be a workable etch, and one step's rate isn't a film's etch rate.", "cluster_smiles": "O[Si:1](O)(O[SiH3])[O:2][SiH3]", "etchant_smiles": "[OH2:3]", "numbered_atoms": "1 is the centre, 2 leaves it, and 3 or an atom like it attacks. Protons on N, O, S and halogens are free to move, so the names are of the starting forms.", "total_charge": 0, "method": {"search": "A learned potential (OrbMol-v2), with a correction for the solvent that we fitted to DFT, searched at random for the complexes, intermediates and saddles, with protons passing directly or by way of the other molecules. It kept only paths on which the named etchant breaks the named bond, though a water may bind the centre too, and which leave the cluster's other bonds whole. So an attack by another of the molecules, on another bond or on a capping group may be faster. Most of that search ran on a quicker network that we taught to copy the potential, which then refined the lowest. All structures are closed shells, so no path by way of radicals, or of the solid's own electrons and holes, was searched.", "structures_and_vibrations": "B3LYP-D4 in PySCF, in a C-PCM continuum of water with SMD's radii (but at least 2 Å for metals), then converged the lowest candidates, followed each saddle downhill to both its ends by relaxations in short steps, and gave the vibrations, by differences of its forces. Its basis is def2-SVP on H to F, and def2-TZVP on heavier atoms without the main groups' f functions, with diffuse functions on N, chalcogens and halogens. Every structure, vibration and energy here is from DFT or beyond. ", "energies": "Final energies are single points by PySCF, in the def2-TZVPD basis with density fitting, in SMD's continuum of water at 25 °C, with SMD18's radii for Br and I and at least 2 Å for each metal. Elements past Kr have def2's scalar-relativistic core potentials, and there is no other relativity, no spin–orbit coupling and no counterpoise correction. The second continuum is C-PCM, with 1.2 times the van der Waals radii (1.32 Å for H, and at least 2.4 Å for metals) and no surface tensions. The values in a vacuum are on the same structures. There most ions with two or more negative charges don't bind their last electrons, which only the basis holds in. CCSD(T) is a composite estimate of its basis limit in a vacuum, with ωB97M-V's solvation energy added: Hartree–Fock in quadruple zeta, MP2's correlation extrapolated from triple and quadruple zeta (both by PySCF), and Psi4's DLPNO-CCSD(T) less its local MP2 in triple zeta, with its normal cut-offs, but for a tight one on pairs and looser ones on triples. The bases are jun-cc-pV(n+d)Z for H, B to F and Al to Cl, cc-pwCVnZ for the d block, and aug-cc-pwCVnZ less its highest diffuse shell for the heavier p block, with core potentials from Cu on. The d block's outer cores and the heavier p block's d shells are correlated, and other cores are frozen. On 14 small reactions of ours, the local approximation was 0.014 eV (0.6% of their mean size) from canonical CCSD(T) on average, and at most 0.04 eV (3%), and bound every complex a little too weakly.", "charges_and_bond_orders": "Charges, Wiberg's bond orders (both in intrinsic atomic orbitals) and frontier levels are ωB97M-V's in SMD. Atoms are numbered by their lines in that point's own structure, and angles are in degrees.", "free_energies": "A free energy adds to each method's energy the zero-point and thermal terms of a rigid rotor and harmonic oscillator, with Grimme's free-rotor entropy for soft modes, at 1 mol/L. Each state is the lowest arrangement that was found for it, with no symmetry number or entropy of conformers, so values are for one bond. Changes of conformer and of hydrogen bonds, the moves of protons away from an intermediate's centre or within the reactants' and products' complexes, and a metal's uptake of water are all taken to be fast.", "barriers_and_rates": "The barrier is the largest rise in free energy along the path, from the separate reactants, their complex, or any intermediate that is reached before that rise's top. B3LYP-D4, with estimated thermal terms, judges which minima off the path are so reached. But where such a minimum seemed deep enough to raise the barrier, and its way in lay within about 30 kJ/mol of that top, ωB97M-V at 25 °C settles it for all methods. Every method's barrier is along the path that is lowest by ωB97M-V, which needn't be its own lowest. Rates are Eyring's, with no tunnelling or recrossing. The continuum is that of pure water at 25 °C at every temperature, which is a rough stand-in for a hot or concentrated bath, and its own entropy is counted in the energy. Bringing molecules together costs a gas's entropy here, so a barrier from the separate reactants probably grows too fast with temperature, by roughly 15 kJ/mol in 100 K, and these rates give no reliable activation energy."}, "known_errors": "These calculations missed their check against measurements, in every method. On 31 measured rates of molecules in water, ωB97M-V's barriers are 13 kJ/mol (17%) off on average, which is over a hundredfold in rate. It orders 49 of 53 clearly different pairs of molecules' rates rightly, but its differences are about as far off as the measured ones are large. Against 19 etch rates of Si, Ge and their compounds, each taken as one site's barrier, it's 27 kJ/mol (30%) off, and orders only 16 of 21 clear pairs rightly, so it doesn't predict selectivities. Its 22 activation energies are 30 kJ/mol (51%) too low on average. No molecule tested an oxidation, fluoride's attack on Si, or any bond of Si or Ge but Si–O, and nothing tested HfO₂, ZrO₂, a low-k film or any III–V compound but AlN. For Si–O bonds, ωB97M-V's barriers are 13 kJ/mol (19%) too high on average for four methylsiloxanes with H₃O⁺ and OH⁻, but 30 (30%) too low against six etch rates of silica. In our own tests, three new searches in place of the one, with an earlier and less thorough way of following them up, moved 102 barriers by 4 kJ/mol (6%) on average, 13 of them by over 10, and by at most 26. Converging and vibrating the structures again in a triple-zeta basis on every atom moved 21 smaller cases' barriers by 1.2 kJ/mol (1.4%) on average, and by at most 4. The forces leave out the grid's response. Adding it, on a finer grid, moved 34 structures' free energies by 0.3 kJ/mol on average (0.4% of a typical barrier), and by at most 3.", "separate_reactants": {"about": "The zero of every level is the cluster alone at 1 mol/L, and the etchant together with its waters at 55.3 mol/L, each in the continuum.", "cluster": {"centre": "Si2", "centre's_charge": 1.96, "centre's_neighbours": [{"atoms": "Si2–O6", "group": "O(Si), which leaves", "length_ang": 1.619, "bond_order": 0.73, "charge": -1.02, "hydrogen_bonds_accepted": 0}, {"atoms": "Si2–O1", "group": "OH", "length_ang": 1.633, "bond_order": 0.76, "charge": -0.91, "hydrogen_bonds_accepted": 0, "angle_from_the_leaving_atom": 105}, {"atoms": "Si2–O3", "group": "OH", "length_ang": 1.636, "bond_order": 0.75, "charge": -0.91, "hydrogen_bonds_accepted": 0, "angle_from_the_leaving_atom": 112}, {"atoms": "Si2–O4", "group": "O(Si)", "length_ang": 1.619, "bond_order": 0.72, "charge": -1.02, "hydrogen_bonds_accepted": 0, "angle_from_the_leaving_atom": 111}], "highest_filled_eV": -11.099, "lowest_empty_eV": 0.637, "imaginary_modes_counted_as_real_per_cm": ["16i"]}, "etchant_with_its_waters": {"molecules": "H₂O", "highest_filled_eV": -11.678}}, "mechanism": "associative: the centre takes a new group, and the bond breaks afterwards", "lowest_path_found": [{"point": "the reactants' complex", "molecules": "Si₃H₈O₄ + H₂O", "free_energy_at_25_C_kJ_per_mol": {"ωB97M-V": 8.4, "PBE0-D3(BJ)": 5.3, "r²SCAN-D4": 5.1, "LC-ωPBE-D3(BJ)": 8.7, "CCSD(T)": 10.1, "ωB97M-V in C-PCM": 8.3}, "energy_without_thermal_terms_by_ωB97M-V_kJ_per_mol": -21.4, "centre": "Si2", "centre's_charge": 1.95, "centre's_neighbours": [{"atoms": "Si2–O6", "group": "O(Si), which leaves", "length_ang": 1.627, "bond_order": 0.71, "charge": -1.02, "hydrogen_bonds_accepted": 0}, {"atoms": "Si2–O1", "group": "OH", "length_ang": 1.624, "bond_order": 0.78, "charge": -0.94, "hydrogen_bonds_accepted": 0, "angle_from_the_leaving_atom": 111}, {"atoms": "Si2–O3", "group": "OH", "length_ang": 1.634, "bond_order": 0.75, "charge": -0.91, "hydrogen_bonds_accepted": 0, "angle_from_the_leaving_atom": 111}, {"atoms": "Si2–O4", "group": "O(Si)", "length_ang": 1.624, "bond_order": 0.71, "charge": -1.02, "hydrogen_bonds_accepted": 0, "angle_from_the_leaving_atom": 109}], "imaginary_modes_counted_as_real_per_cm": ["31i"]}, {"point": "saddle 1", "what": "Between the two ends of its descents, Si2–O8 forms.", "unstable_mode_per_cm": "89i", "that_mode_mostly_changes": ["Si2–O8"], "free_energy_at_25_C_kJ_per_mol": {"ωB97M-V": 102.8, "PBE0-D3(BJ)": 106.9, "r²SCAN-D4": 101.1, "LC-ωPBE-D3(BJ)": 107.6, "CCSD(T)": 108.7, "ωB97M-V in C-PCM": 104.6}, "energy_without_thermal_terms_by_ωB97M-V_kJ_per_mol": 57.3, "centre": "Si2", "centre's_charge": 1.89, "centre's_neighbours": [{"atoms": "Si2–O6", "group": "O(Si), which leaves", "length_ang": 1.691, "bond_order": 0.63, "charge": -1.03, "hydrogen_bonds_accepted": 0}, {"atoms": "Si2–O1", "group": "OH", "length_ang": 1.659, "bond_order": 0.71, "charge": -0.92, "hydrogen_bonds_accepted": 0, "angle_from_the_leaving_atom": 98}, {"atoms": "Si2–O3", "group": "OH", "length_ang": 1.686, "bond_order": 0.7, "charge": -0.91, "hydrogen_bonds_accepted": 0, "angle_from_the_leaving_atom": 94}, {"atoms": "Si2–O4", "group": "O(Si)", "length_ang": 1.688, "bond_order": 0.64, "charge": -1.03, "hydrogen_bonds_accepted": 0, "angle_from_the_leaving_atom": 155}, {"atoms": "Si2–O8", "group": "OH₂", "length_ang": 1.981, "bond_order": 0.35, "charge": -0.67, "hydrogen_bonds_accepted": 0, "angle_from_the_leaving_atom": 81}]}, {"point": "intermediate 1", "what": "an adduct", "molecules": "Si₃H₁₀O₅", "free_energy_at_25_C_kJ_per_mol": {"ωB97M-V": 93.9, "PBE0-D3(BJ)": 97.8, "r²SCAN-D4": 91.5, "LC-ωPBE-D3(BJ)": 97.8, "CCSD(T)": 99.0, "ωB97M-V in C-PCM": 97.7}, "energy_without_thermal_terms_by_ωB97M-V_kJ_per_mol": 50.0, "centre": "Si2", "centre's_charge": 1.89, "centre's_neighbours": [{"atoms": "Si2–O6", "group": "O(Si), which leaves", "length_ang": 1.716, "bond_order": 0.59, "charge": -1.04, "hydrogen_bonds_accepted": 0}, {"atoms": "Si2–O1", "group": "OH", "length_ang": 1.671, "bond_order": 0.71, "charge": -0.91, "hydrogen_bonds_accepted": 0, "angle_from_the_leaving_atom": 92}, {"atoms": "Si2–O3", "group": "OH", "length_ang": 1.671, "bond_order": 0.71, "charge": -0.91, "hydrogen_bonds_accepted": 0, "angle_from_the_leaving_atom": 94}, {"atoms": "Si2–O4", "group": "O(Si)", "length_ang": 1.714, "bond_order": 0.59, "charge": -1.04, "hydrogen_bonds_accepted": 0, "angle_from_the_leaving_atom": 166}, {"atoms": "Si2–O8", "group": "OH₂", "length_ang": 1.853, "bond_order": 0.42, "charge": -0.66, "hydrogen_bonds_accepted": 0, "angle_from_the_leaving_atom": 83}]}, {"point": "saddle 2", "what": "Between the two ends of its descents, Si2–O6 breaks and H18 moves from O8 to O6.", "unstable_mode_per_cm": "1251i", "that_mode_mostly_changes": ["O6–H18", "O8–H18"], "free_energy_at_25_C_kJ_per_mol": {"ωB97M-V": 143.2, "PBE0-D3(BJ)": 140.1, "r²SCAN-D4": 133.3, "LC-ωPBE-D3(BJ)": 143.8, "CCSD(T)": 153.2, "ωB97M-V in C-PCM": 141.6}, "energy_without_thermal_terms_by_ωB97M-V_kJ_per_mol": 108.7, "centre": "Si2", "centre's_charge": 1.9, "centre's_neighbours": [{"atoms": "Si2–O6", "group": "O(Si), which leaves", "length_ang": 1.958, "bond_order": 0.36, "charge": -0.97, "hydrogen_bonds_accepted": 0}, {"atoms": "Si2–O1", "group": "OH", "length_ang": 1.649, "bond_order": 0.74, "charge": -0.9, "hydrogen_bonds_accepted": 0, "angle_from_the_leaving_atom": 90}, {"atoms": "Si2–O3", "group": "OH", "length_ang": 1.653, "bond_order": 0.73, "charge": -0.9, "hydrogen_bonds_accepted": 0, "angle_from_the_leaving_atom": 87}, {"atoms": "Si2–O4", "group": "O(Si)", "length_ang": 1.676, "bond_order": 0.64, "charge": -1.03, "hydrogen_bonds_accepted": 0, "angle_from_the_leaving_atom": 166}, {"atoms": "Si2–O8", "group": "OH₂", "length_ang": 1.768, "bond_order": 0.52, "charge": -0.77, "hydrogen_bonds_accepted": 0, "angle_from_the_leaving_atom": 72}], "other_changing_bonds": [{"atoms": "O6–H18", "length_ang": 1.263, "bond_order": 0.35}, {"atoms": "O8–H18", "length_ang": 1.172, "bond_order": 0.44}]}, {"point": "the products' complex", "molecules": "Si₂H₆O₄ + SiH₄O", "free_energy_at_25_C_kJ_per_mol": {"ωB97M-V": 32.6, "PBE0-D3(BJ)": 30.8, "r²SCAN-D4": 30.2, "LC-ωPBE-D3(BJ)": 34.2, "CCSD(T)": 36.0, "ωB97M-V in C-PCM": 32.6}, "energy_without_thermal_terms_by_ωB97M-V_kJ_per_mol": -3.7, "centre": "Si2", "centre's_charge": 1.96, "centre's_neighbours": [{"atoms": "Si2–O6", "group": "OH(Si), which leaves", "length_ang": 3.631, "bond_order": 0, "charge": -0.88, "hydrogen_bonds_accepted": 1}, {"atoms": "Si2–O1", "group": "OH", "length_ang": 1.627, "bond_order": 0.77, "charge": -0.93, "hydrogen_bonds_accepted": 0}, {"atoms": "Si2–O3", "group": "OH", "length_ang": 1.637, "bond_order": 0.74, "charge": -0.92, "hydrogen_bonds_accepted": 0}, {"atoms": "Si2–O4", "group": "O(Si)", "length_ang": 1.623, "bond_order": 0.71, "charge": -1.02, "hydrogen_bonds_accepted": 0}, {"atoms": "Si2–O8", "group": "OH", "length_ang": 1.636, "bond_order": 0.75, "charge": -0.92, "hydrogen_bonds_accepted": 0}]}], "barrier": {"at_25_C_kJ_per_mol": {"ωB97M-V": 143.2, "PBE0-D3(BJ)": 140.1, "r²SCAN-D4": 133.3, "LC-ωPBE-D3(BJ)": 143.8, "CCSD(T)": 153.2, "ωB97M-V in C-PCM": 141.6}, "range_over_the_methods_kJ_per_mol": 19.9, "that_range_as_percent_of_ωB97M-V's_barrier": 14, "by_ωB97M-V_it_runs": "from the separate reactants to saddle 2", "its_parts_by_ωB97M-V_kJ_per_mol": {"energy_in_a_vacuum": 95.1, "the_continuum": 13.6, "zero_point_energy": 3.2, "thermal_enthalpy": -5.8, "minus_T_times_entropy": 37.1}, "the_same_rise_by_the_structures'_B3LYP-D4_kJ_per_mol": 156.9}, "rates": [{"celsius": 25, "barrier_by_ωB97M-V_kJ_per_mol": 143.2, "log10_of_the_rate_per_second_in_pure_water": {"ωB97M-V": -12.3, "PBE0-D3(BJ)": -11.8, "r²SCAN-D4": -10.6, "LC-ωPBE-D3(BJ)": -12.4, "CCSD(T)": -14.0, "ωB97M-V in C-PCM": -12.0}}, {"celsius": 80, "barrier_by_ωB97M-V_kJ_per_mol": 149.6, "log10_of_the_rate_per_second_in_pure_water": {"ωB97M-V": -9.3, "PBE0-D3(BJ)": -8.8, "r²SCAN-D4": -7.8, "LC-ωPBE-D3(BJ)": -9.4, "CCSD(T)": -10.7, "ωB97M-V in C-PCM": -9.0}}, {"celsius": 160, "barrier_by_ωB97M-V_kJ_per_mol": 158.8, "log10_of_the_rate_per_second_in_pure_water": {"ωB97M-V": -6.2, "PBE0-D3(BJ)": -5.8, "r²SCAN-D4": -5.0, "LC-ωPBE-D3(BJ)": -6.3, "CCSD(T)": -7.4, "ωB97M-V in C-PCM": -6.0}}], "another_path": {"mechanism": "associative: the centre takes a new group, and the bond breaks afterwards", "points": ["the reactants' complex", {"point": "saddle 3", "what": "Between the two ends of its descents, Si2–O8 forms and H18 moves from O8 to O6.", "unstable_mode_per_cm": "1099i", "that_mode_mostly_changes": ["O8–H18", "O6–H18"], "free_energy_at_25_C_kJ_per_mol": {"ωB97M-V": 145.1, "PBE0-D3(BJ)": 142.2, "r²SCAN-D4": 137.1, "LC-ωPBE-D3(BJ)": 144.7, "CCSD(T)": 154.4, "ωB97M-V in C-PCM": 143.1}, "energy_without_thermal_terms_by_ωB97M-V_kJ_per_mol": 108.5, "centre": "Si2", "centre's_charge": 1.9, "centre's_neighbours": [{"atoms": "Si2–O6", "group": "OH(Si), which leaves", "length_ang": 1.785, "bond_order": 0.47, "charge": -0.89, "hydrogen_bonds_accepted": 0}, {"atoms": "Si2–O1", "group": "OH", "length_ang": 1.656, "bond_order": 0.73, "charge": -0.9, "hydrogen_bonds_accepted": 0, "angle_from_the_leaving_atom": 118}, {"atoms": "Si2–O3", "group": "OH", "length_ang": 1.658, "bond_order": 0.73, "charge": -0.91, "hydrogen_bonds_accepted": 0, "angle_from_the_leaving_atom": 119}, {"atoms": "Si2–O4", "group": "O(Si)", "length_ang": 1.693, "bond_order": 0.61, "charge": -1.03, "hydrogen_bonds_accepted": 0, "angle_from_the_leaving_atom": 90}, {"atoms": "Si2–O8", "group": "OH", "length_ang": 1.867, "bond_order": 0.45, "charge": -0.86, "hydrogen_bonds_accepted": 0, "angle_from_the_leaving_atom": 74}], "other_changing_bonds": [{"atoms": "O6–H18", "length_ang": 1.121, "bond_order": 0.49}, {"atoms": "O8–H18", "length_ang": 1.352, "bond_order": 0.3}]}, {"point": "intermediate 2", "what": "an adduct", "molecules": "Si₃H₁₀O₅", "free_energy_at_25_C_kJ_per_mol": {"ωB97M-V": 116.6, "PBE0-D3(BJ)": 120.8, "r²SCAN-D4": 117.6, "LC-ωPBE-D3(BJ)": 119.4, "CCSD(T)": 123.8, "ωB97M-V in C-PCM": 118.7}, "energy_without_thermal_terms_by_ωB97M-V_kJ_per_mol": 70.8, "centre": "Si2", "centre's_charge": 1.89, "centre's_neighbours": [{"atoms": "Si2–O6", "group": "OH(Si), which leaves", "length_ang": 1.847, "bond_order": 0.41, "charge": -0.8, "hydrogen_bonds_accepted": 0}, {"atoms": "Si2–O1", "group": "OH", "length_ang": 1.671, "bond_order": 0.72, "charge": -0.91, "hydrogen_bonds_accepted": 0, "angle_from_the_leaving_atom": 122}, {"atoms": "Si2–O3", "group": "OH", "length_ang": 1.671, "bond_order": 0.71, "charge": -0.91, "hydrogen_bonds_accepted": 0, "angle_from_the_leaving_atom": 118}, {"atoms": "Si2–O4", "group": "O(Si)", "length_ang": 1.734, "bond_order": 0.56, "charge": -1.03, "hydrogen_bonds_accepted": 0, "angle_from_the_leaving_atom": 81}, {"atoms": "Si2–O8", "group": "OH", "length_ang": 1.719, "bond_order": 0.63, "charge": -0.95, "hydrogen_bonds_accepted": 0, "angle_from_the_leaving_atom": 83}]}, {"point": "saddle 4", "what": "Between the two ends of its descents, Si2–O6 breaks.", "unstable_mode_per_cm": "67i", "that_mode_mostly_changes": ["Si2–O6"], "free_energy_at_25_C_kJ_per_mol": {"ωB97M-V": 122.4, "PBE0-D3(BJ)": 126.5, "r²SCAN-D4": 123.1, "LC-ωPBE-D3(BJ)": 125.4, "CCSD(T)": 129.7, "ωB97M-V in C-PCM": 124.5}, "energy_without_thermal_terms_by_ωB97M-V_kJ_per_mol": 73.9, "centre": "Si2", "centre's_charge": 1.89, "centre's_neighbours": [{"atoms": "Si2–O6", "group": "OH(Si), which leaves", "length_ang": 1.922, "bond_order": 0.37, "charge": -0.8, "hydrogen_bonds_accepted": 0}, {"atoms": "Si2–O1", "group": "OH", "length_ang": 1.686, "bond_order": 0.7, "charge": -0.92, "hydrogen_bonds_accepted": 0, "angle_from_the_leaving_atom": 141}, {"atoms": "Si2–O3", "group": "OH", "length_ang": 1.663, "bond_order": 0.7, "charge": -0.92, "hydrogen_bonds_accepted": 0, "angle_from_the_leaving_atom": 105}, {"atoms": "Si2–O4", "group": "O(Si)", "length_ang": 1.708, "bond_order": 0.59, "charge": -1.02, "hydrogen_bonds_accepted": 0, "angle_from_the_leaving_atom": 80}, {"atoms": "Si2–O8", "group": "OH", "length_ang": 1.701, "bond_order": 0.67, "charge": -0.94, "hydrogen_bonds_accepted": 0, "angle_from_the_leaving_atom": 81}]}, "the products' complex"], "barrier_at_25_C_kJ_per_mol": {"ωB97M-V": 145.1, "PBE0-D3(BJ)": 142.2, "r²SCAN-D4": 137.1, "LC-ωPBE-D3(BJ)": 144.7, "CCSD(T)": 154.4, "ωB97M-V in C-PCM": 143.1}}, "net_reaction": {"about": "That bond's reaction with the neutral reagent, between separate molecules in the continuum with no explicit water, each at 1 mol/L but for water, which is pure. Against eight measured equilibria, ωB97M-V's net reactions are 28 kJ/mol (109%) too favourable for the four in which HF replaces a borate's OH, and 6 (47%) off on average for the rest.", "smiles": "O + O[Si](O)(O[SiH3])O[SiH3] >> O[SiH3] + O[Si](O)(O)O[SiH3]", "free_energy_at_25_C_kJ_per_mol": {"ωB97M-V": 6.2, "PBE0-D3(BJ)": 7.0, "r²SCAN-D4": 5.2, "LC-ωPBE-D3(BJ)": 8.9, "CCSD(T)": 8.4, "ωB97M-V in C-PCM": 6.6}, "energy_without_thermal_terms_by_ωB97M-V_kJ_per_mol": 19.2}, "other_saddles_or_held_points": {"about": "These are the structures' own B3LYP-D4 energies, with no thermal terms, above the reactants' complex. None is on the paths above.", "list": [{"between": ["the reactants' complex", "the products' complex"], "is_a_saddle": true, "energy_kJ_per_mol": 149.3, "changing_bonds_ang": ["Si–O 1.99", "O–H 1.28", "O–H 1.15"]}]}, "starts_in_the_search": 11820, "series": ["Si–OSiH₃, with OH or OSiH₃ on the centre, in which what changes is the number of OSiH₃ groups on the centre", "Si(OSiH₃)–OSiH₃, with OH or F on the centre, in which what changes is the number of F groups on the centre", "Si(OSiH₃)(OH)₂–OSiH₃ with each etchant"], "structures_ang": {"the separate cluster": ["O -2.441 0.734 0.450", "Si -0.810 0.674 0.385", "O -0.113 2.071 0.872", "O -0.294 0.429 -1.129", "Si 0.935 0.482 -2.228", "O -0.396 -0.566 1.340", "Si 0.429 -1.984 1.510", "H -2.897 1.464 0.005", "H -0.295 2.407 1.763", "H 0.892 1.777 -2.947", "H 2.237 0.339 -1.533", "H 0.745 -0.633 -3.183", "H 1.373 -1.848 2.644", "H 1.174 -2.278 0.263", "H -0.540 -3.069 1.789"], "the reactants' complex": ["O 0.285 1.982 -0.890", "Si -0.190 1.217 0.461", "O -0.385 2.312 1.658", "O -1.640 0.514 0.261", "Si -2.685 -0.677 0.711", "O 0.896 0.085 0.895", "Si 1.590 -1.384 0.628", "O 1.427 0.431 -2.769", "H 0.917 -0.381 -2.920", "H 0.360 2.886 1.895", "H -3.730 -0.104 1.591", "H -3.309 -1.237 -0.510", "H -1.949 -1.742 1.436", "H 2.873 -1.198 -0.091", "H 0.683 -2.230 -0.184", "H 1.840 -2.027 1.939", "H 2.309 0.120 -2.510", "H 0.707 1.431 -1.602"], "saddle 1": ["O 0.683 1.238 1.019", "Si 0.065 0.105 -0.023", "O -0.257 0.684 -1.574", "O 1.462 -0.677 -0.555", "Si 2.301 -0.771 -1.962", "O -1.553 0.181 0.461", "Si -2.464 1.028 1.526", "O 0.013 -1.514 1.118", "H 1.644 1.349 0.997", "H -1.127 1.098 -1.668", "H 3.510 -1.590 -1.695", "H 1.510 -1.431 -3.031", "H 2.732 0.568 -2.437", "H -2.391 2.486 1.253", "H -3.870 0.580 1.379", "H -2.026 0.785 2.925", "H 0.618 -2.240 0.889", "H -0.848 -1.882 1.379"], "intermediate 1": ["O 0.595 1.229 1.010", "Si 0.004 0.052 -0.019", "O -0.402 0.373 -1.608", "O 1.558 -0.527 -0.453", "Si 2.433 -0.683 -1.823", "O -1.598 0.250 0.561", "Si -2.349 1.180 1.675", "O -0.210 -1.667 0.636", "H 1.558 1.323 0.980", "H -1.313 0.680 -1.720", "H 3.760 -1.238 -1.453", "H 1.793 -1.612 -2.791", "H 2.645 0.624 -2.498", "H -2.217 2.629 1.369", "H -3.792 0.830 1.659", "H -1.826 0.941 3.046", "H 0.427 -2.382 0.463", "H -1.064 -2.000 0.964"], "saddle 2": ["O -1.414 -0.853 0.060", "Si 0.074 -0.145 0.128", "O 0.496 0.883 1.352", "O 0.929 -1.490 0.646", "Si 0.800 -3.122 0.601", "O -0.615 1.423 -0.822", "Si -1.035 2.953 -0.357", "O 0.910 -0.027 -1.426", "H -2.125 -0.303 -0.298", "H 0.981 0.452 2.073", "H 0.499 -3.597 -0.775", "H -0.269 -3.600 1.513", "H 2.096 -3.696 1.037", "H 0.149 3.743 0.063", "H -2.001 2.873 0.764", "H -1.674 3.631 -1.512", "H 1.875 -0.106 -1.505", "H 0.322 0.980 -1.542"], "the products' complex": ["O 0.481 0.767 1.936", "Si 0.797 -0.715 1.343", "O -0.308 -1.853 1.748", "O 0.784 -0.661 -0.280", "Si 0.736 -1.488 -1.705", "O -1.451 2.005 0.490", "Si -1.384 1.944 -1.179", "O 2.234 -1.207 1.951", "H -0.231 1.280 1.483", "H -0.451 -2.054 2.685", "H 1.885 -2.423 -1.778", "H -0.531 -2.250 -1.803", "H 0.818 -0.501 -2.804", "H -1.801 0.611 -1.676", "H 0.028 2.210 -1.518", "H -2.271 2.981 -1.758", "H 2.984 -0.592 1.938", "H -2.317 1.943 0.925"], "saddle 3": ["O 0.026 2.076 0.262", "Si -0.558 0.567 0.617", "O -2.168 0.308 0.916", "O -0.530 0.000 -0.978", "Si -0.182 0.563 -2.475", "O 0.614 -0.692 1.094", "Si 1.418 -1.957 0.310", "O -0.259 0.810 2.443", "H 0.166 2.653 1.028", "H -2.675 0.035 0.136", "H 1.227 1.023 -2.570", "H -0.386 -0.550 -3.435", "H -1.075 1.690 -2.850", "H 0.416 -2.915 -0.196", "H 2.225 -1.391 -0.788", "H 2.273 -2.570 1.346", "H -1.019 0.620 3.014", "H 0.489 -0.271 2.126"], "intermediate 2": ["O -1.361 1.799 0.667", "Si -1.079 0.290 0.007", "O -1.559 -1.092 0.816", "O 0.533 0.166 0.632", "Si 1.230 -0.530 1.943", "O -0.163 0.075 -1.583", "Si 1.551 -0.134 -1.736", "O -2.440 0.392 -1.037", "H -0.682 2.102 1.286", "H -2.462 -1.373 0.612", "H 1.250 -2.010 1.840", "H 0.519 -0.145 3.190", "H 2.630 -0.044 2.015", "H 2.259 1.068 -1.274", "H 1.973 -1.383 -1.084", "H 1.677 -0.266 -3.205", "H -3.155 0.953 -0.705", "H -0.720 0.131 -2.383"], "saddle 4": ["O -1.582 1.525 1.082", "Si -1.105 0.299 0.025", "O -1.562 -1.228 0.500", "O 0.497 0.222 0.612", "Si 1.302 -0.330 1.931", "O -0.147 0.038 -1.620", "Si 1.535 -0.276 -1.771", "O -2.329 0.713 -1.081", "H -0.998 1.692 1.835", "H -2.456 -1.487 0.235", "H 1.217 -1.808 2.032", "H 0.736 0.270 3.168", "H 2.723 0.068 1.794", "H 2.320 0.895 -1.348", "H 1.882 -1.508 -1.043", "H 1.680 -0.488 -3.229", "H -3.020 1.273 -0.700", "H -0.692 0.130 -2.422"]}, "run_times": ["search by a learned potential (OrbMol-v2) plus a model of solvation, 3 runs (12 to 18 atoms): 74 to 963 s each on 16 vCPUs (AMD EPYC, Intel Xeon).", "convergence of saddles, with the descents to their ends, by B3LYP-D4 in C-PCM water, in PySCF, 5 runs (18 atoms): 262 to 469 s each on 8 vCPUs (AMD EPYC, Intel Xeon).", "relaxation of the lowest candidates by B3LYP-D4 in C-PCM water, in PySCF, 5 runs (18 atoms): 25 to 353 s each on 8 vCPUs (AMD EPYC, Intel Xeon).", "vibrations by B3LYP-D4 in C-PCM water, in PySCF, 9 runs (15 to 18 atoms): 145 to 303 s each on 16 vCPUs (AMD EPYC, Intel Xeon).", "def2-TZVPD single points in PySCF, in four functionals in SMD water, and in ωB97M-V also in C-PCM and a vacuum, 13 runs (3 to 18 atoms): 18 to 405 s each on 4 vCPUs (AMD EPYC, Intel Xeon).", "relaxation of the lowest candidates by B3LYP-D4 in C-PCM water, in PySCF, 4 runs (3 to 15 atoms): 17 to 315 s each on 4 vCPUs (AMD EPYC, Intel Xeon).", "search by a learned potential (OrbMol-v2) plus a model of solvation, 2 runs (3 to 6 atoms): 10 to 18 s each on 4 vCPUs (AMD EPYC).", "vibrations by B3LYP-D4 in C-PCM water, in PySCF, 3 runs (3 to 12 atoms): 7 to 177 s each on 4 vCPUs (AMD EPYC)."]}